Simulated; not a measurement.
{"formula": "SrCdAsF", "space_group": "P4/nmm", "property": "refractive index and optical absorption", "method": {"name": "r²SCAN by independent particles, moved to HSE06's gap, without excitons, local fields, phonons or spin–orbit coupling", "program": "dft", "known_error": "In our tests on 54 crystals with direct gaps over 1.2 eV, it missed the refractive index measured below the gap by 3% on average, while Abbe numbers were about a quarter too high, and absorption near the edge was often only half the measured."}, "notes": ["The onsets share the error of HSE06's gap. In our tests on 150 semiconductors to which it gave 1 to 4 eV, HSE06 missed the measured gap by 0.3 eV on average, and was up to about 1 eV too narrow in ionic ones.", "The remaining notes are on the crystal's structure and ground state.", "The gap in r²SCAN is typically 20 to 30% too narrow, by our tests."], "caution": "Some of these results are doubtful; see the notes after them.", "structure": {"origin_choice": 2, "cell": {"a": 4.29, "c": 9.2}, "sites": [["Sr", "2c", 0.25, 0.25, 0.358], ["Cd", "2a", 0.75, 0.25, 0], ["As", "2c", 0.25, 0.25, 0.8098], ["F", "2b", 0.75, 0.25, 0.5]], "relaxed_in": "r²SCAN", "starting_structure": "a calculated one, made by putting other elements into a structure from the Materials Project or the Crystallography Open Database and relaxing it with the learned potential PET-OMat"}, "values": {"refractive_index_at_long_wavelengths": 2.78, "electronic_permittivity": 7.73, "refractive_index_at_589_nm": 3.19, "refractive_index_at_589_nm_by_polarisation": {"across c": 3.31, "along c": 2.96}, "birefringence_at_long_wavelengths": 0.178, "birefringence_at_589_nm": 0.354, "abbe_number": null, "onset_of_direct_absorption_at_1_per_μm_eV": 1.66, "onset_above_band_gap_eV": 0.03, "onset_of_direct_absorption_at_10_per_μm_eV": 2.52, "direct_absorption_at_589_nm_per_μm": 4.3, "efficiency_of_an_ideal_solar_cell_0.5_μm_thick_by_direct_absorption_percent": 28.2}, "ground_state": {"method": "r²SCAN", "program": "dft", "energy_above_hull_meV_per_atom": 25, "magnetic_order": "none"}, "notes_on_the_results": {"notes": ["Every transition is moved up by 0.25 eV, which makes the least direct gap 1.63 eV, as in HSE06. That is also its band gap.", "The transition across r²SCAN's least direct gap, at Γ, is allowed: its Kane energy 2|p|²/m is 4.46 eV, as a mean over polarisations (6.7 across c and 0.00 along c). That is summed over the 2 transitions within about 0.03 eV of the lowest.", "Some polarisation reaches 1 per μm at 1.65 eV, and at 2.48 eV all of them do, a spread of 0.83 eV. By axis, it is first reached at 1.65 eV across c and 2.48 eV along c.", "Up to 9 eV, the mean ε₂, smoothed by 0.1 eV, has peaks of 18 at 4.2 eV and 16 at 4.9 eV.", "Light of 589 nm lies above the direct gap, so the index there is the real part of a complex one, which we haven't tested and which can change fast with the wavelength. The mean index rises by 0.2355 from 656 to 486 nm, for an Abbe number of 9.3, which doesn't count, since the crystal absorbs at or near those wavelengths.", "Sunlight (AM1.5G) offers 24.6 mA/cm² above the band gap of 1.63 eV, of which a film 500 nm thick on a mirror, with no reflection at its front, absorbs 23.0. With only the radiative loss of a perfect absorber with that gap, a film's efficiency would be 28.2%.", "Spin–orbit coupling, which is left out, narrows the band gap by 0.08 eV, and may move the onsets by as much."]}, "run_times": {"this_property": ["HSE06 single point with band energies (8 atoms, 147 k-points, bands at 1 k-point): 27 s on 16 vCPUs (Intel Xeon).", "r²SCAN single point with independent-particle optics (8 atoms, 100 k-points, 50-point k-mesh for the optics, 95 bands, k·p interpolation between the k-points): 23 s on 4 vCPUs (AMD EPYC).", "r²SCAN single point with independent-particle optics (8 atoms, 100 k-points, 1 k-point for the optics, 22 empty bands): 6 s on 4 vCPUs (AMD EPYC).", "Together these used 9.1 vCPU-minutes."]}}